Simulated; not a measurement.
{"formula": "MnGa", "space_group": "P4/mmm", "property": "dilute substitutional solute", "of": {"solute": "Sn"}, "method": {"name": "r²SCAN supercell, relaxed in a fixed cell and corrected for its strain", "program": "dft", "known_error": "In pure non-magnetic metals, plain r²SCAN missed 22 measured heats of solution by 0.13 eV on average and up to 0.5, 32 changes of volume by 0.6 Å³ and up to 3.8, with transition metals' the worst, and 18 bindings with a vacancy by 0.07 eV and up to 0.2, and all three heats at saturation were 0.3 to 0.7 eV too high; no compound was checked; no magnet was checked in this functional."}, "notes": ["One atom of Sn took the place of one of Ga or Mn in an antiferromagnetic supercell of 64 atoms that repeats every 10.7 Å, and the atoms were relaxed in the fixed cell. Each of two unlike sites was calculated.", "The remaining notes are on the crystal's structure and ground state.", "r²SCAN can give a metal moments that are too large, or that the real one lacks, and can choose the wrong order.", "r²SCAN's large moments on Mn made several metals' volumes over 5% too large in our tests."], "caution": "The crystal's structure or ground state is in some doubt; see the notes after the results.", "values": {"replaces": "Ga", "heat_of_solution_from_its_element_eV": 0.48, "chemical_potential_of_the_replaced_atom_for_that_heat_from_its_element_eV": -0.36, "heat_of_solution_at_saturation_eV": 0.48, "change_of_volume_Å3_per_solute_atom": 8.9}, "structure": {"cell": {"a": 2.78, "c": 3.654}, "sites": [["Mn", "1a", 0, 0, 0], ["Ga", "1d", 0.5, 0.5, 0.5]], "relaxed_in": "r²SCAN", "starting_structure": "a calculated one from the Materials Project"}, "ground_state": {"method": "r²SCAN", "program": "dft", "energy_above_hull_meV_per_atom": 0, "magnetic_order": "antiferromagnetic"}, "notes_on_the_results": {"notes": ["Its heat of solution on Ga is 0.48 eV, counted from grey Sn (space group Fd-3m). That is for the growth of the host that favours the solute most, with a chemical potential, counted from the element at 0 K, of −0.36 eV for Ga, in equilibrium with solid Mn₃Ga from the Materials Project. The heat would be 1.60 eV on Mn, in the growth that favours each. So those differences needn't be site preferences. The Sn prefers the site of Ga to that of Mn by 1.41 eV where the host is grown poorest in Ga, and the site of Ga to that of Mn by 0.84 eV where it is poorest in Mn. None of the compounds of Sn that were calculated would form first in that growth, so the heat at saturation is the same. The higher the heat at saturation, the less dissolves. r²SCAN puts grey tin about 0.1 eV too low beside the metal, which raises a heat that is counted from it.", "With the Sn on Ga, relaxing moves the nearest atoms: 8 Mn by 0.06 Å outwards; 4 Ga by 0.06 Å outwards. The Sn stays on the site, and as nearest neighbours has 8 Mn at 2.74 Å and 4 Ga at 2.84 Å. By the cell's stress and the host's bulk modulus, each atom of Sn would swell the crystal by 8.9 Å³, or 63% of a mean atom's volume. For the fixed cell's strain, 0.02 eV has been taken off its energy there. For a large misfit, larger cells changed the heats by up to 0.2 eV in our three tests, and may change them by more. The Sn has next to no moment.", "On Mn the Sn would change the volume by +13.2 Å³, and has 4 Mn at 2.75 Å and 8 Ga at 2.81 Å.", "No site between the atoms was calculated. Each cell was relaxed again after the Sn had been pushed 0.3 Å off its place, so that no symmetry could hold it. That gained no more than 0.02 eV. A lower form may still have been missed. Zero-point motion and the entropy of vibrations are left out.", "The remaining notes are on the crystal's structure and ground state.", "Against the structure on which the magnetic orders were first compared, the lowest one's relaxation strains the crystal by up to 3.6%."]}, "run_times": {"this_property": ["Choice of a supercell: 3 s on 16 vCPUs (AMD EPYC).", "r²SCAN single point (4 atoms, 3,072 k-points, spin-polarised): 14 s on 4 vCPUs (AMD EPYC).", "r²SCAN single point, 2 runs (4 atoms, 3,072 k-points, spin-polarised): 15 to 16 s each on 4 vCPUs (AMD EPYC).", "r²SCAN single point, 2 runs (64 atoms, 192 k-points, spin-polarised): 1.9 to 2.9 min each on 16 vCPUs (AMD EPYC).", "r²SCAN relaxation in a fixed cell, 6 runs (64 atoms, 16 k-points, spin-polarised): from 27 s (4 steps) to 2.1 min (5 steps) on 16 vCPUs (AMD EPYC), summing to 6.8 min.", "Together these used 3.2 vCPU-hours.", "Its runs, timed or not, include those on the perfect crystal, but not any shared ones behind its elements' energies and its competing phases."]}}